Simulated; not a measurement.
{"formula": "Mn2Co5GeB2", "space_group": "P4/mbm", "property": "electric field gradients and quadrupole couplings", "method": {"name": "r²SCAN", "program": "dft", "known_error": "In our tests on 74 crystals, none a known magnet or with a U, 83 quadrupole couplings lay typically 10% from the measured ones, but small ones can be far off, and in four salts with nearly degenerate d orbitals Fe's Mössbauer splittings were mostly 1.6 to 3 times too large."}, "notes": ["The gradients are for atoms at rest. Vzz is the tensor's principal value of largest size. A coupling is the size of eQVzz/h, for the isotope's tabulated quadrupole moment Q (Stone, IAEA, INDC(NDS)-0833, 2021). A site's number counts its element's sites in the structure's order.", "At Mn, Co1, Co2 and Ge, a coarser mesh of k-points may change the gradient by up to a quarter, or by 0.04 × 10²¹ V/m² where it is small.", "The gradients are those of the magnetic state, whose order, uneven filling of the orbitals or slight distortion can give a site a gradient or an asymmetry that the structure's symmetry forbids. Where it makes a site's atoms differ, the largest is given. An NQR line leaves out the hyperfine field of that order, which would split it.", "The remaining notes are on the crystal's structure and ground state.", "r²SCAN puts the magnetic metals Cr, Fe and Co too low in energy beside many of their compounds, so one that has been made can seem unstable, most of all where that element is among its competing phases.", "r²SCAN can give a metal moments that are too large, or that the real one lacks, and can choose the wrong order."], "caution": "Some of these results are doubtful; see the notes after them.", "structure": {"cell": {"a": 8.479, "c": 2.825}, "sites": [["Mn", "4g", 0.1755, 0.6755, 0], ["Co", "2c", 0, 0.5, 0.5], ["Co", "8j", 0.0694, 0.2167, 0.5], ["Ge", "2a", 0, 0, 0], ["B", "4g", 0.3768, 0.8768, 0]], "relaxed_in": "r²SCAN", "starting_structure": "a calculated one from the Alexandria database"}, "values": {"sites": {"Mn": {"Vzz_1e21_V_per_m2": 2.88, "asymmetry": 0.89, "isotope": "55Mn", "quadrupole_coupling_size_MHz": 23.0, "highest_NQR_line_MHz": 6.19}, "Co1": {"Vzz_1e21_V_per_m2": 4.81, "asymmetry": 0.34, "isotope": "59Co", "quadrupole_coupling_size_MHz": 48.8, "highest_NQR_line_MHz": 10.3}, "Co2": {"Vzz_1e21_V_per_m2": 3.33, "asymmetry": 0.97, "isotope": "59Co", "quadrupole_coupling_size_MHz": 33.8, "highest_NQR_line_MHz": 6.5}, "Ge": {"Vzz_1e21_V_per_m2": 5.44, "asymmetry": 0.0, "isotope": "73Ge", "quadrupole_coupling_size_MHz": 25.8, "highest_NQR_line_MHz": 4.29}, "B": {"Vzz_1e21_V_per_m2": -0.32, "asymmetry": 0.56, "Vzz_axis": "along c", "isotope": "11B", "quadrupole_coupling_size_MHz": 0.312, "highest_NQR_line_MHz": 0.164}}}, "ground_state": {"method": "r²SCAN", "program": "dft", "energy_above_hull_meV_per_atom": 21, "magnetic_order": "ferromagnetic"}, "notes_on_the_results": {"notes": ["By Löwdin's projections, B's p orbital along the axis of Vzz holds 0.93 electrons, and the two across it 0.96 each on average. These counts move charge from anions to cations, so they compare only between sites with like neighbours, and to about 0.03 electron. In our tests an imbalance of under 0.2 electron followed the gradient poorly.", "Where the asymmetry is near 1, Vzz's sign and axis say little."]}, "run_times": {"this_property": ["r²SCAN single point with electric field gradients, 2 runs (20 atoms, spin-polarised): 41 s (450 k-points) and 63 s (936 k-points) on 16 vCPUs (AMD EPYC).", "r²SCAN single point (20 atoms, 450 k-points, spin-polarised): 39 s on 16 vCPUs (AMD EPYC).", "Together these used 38 vCPU-minutes."]}}